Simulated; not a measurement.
{"formula": "Zr2Co3Zn", "space_group": "R-3m", "property": "magnetic ground state among collinear orders", "method": {"name": "r²SCAN", "program": "dft", "known_error": "On metals of V to Ni other than oxides and halides in our tests, it told rightly whether a magnet has a net moment or is an antiferromagnet in 82 of 96, made strong magnets' net moments 14% too large on average, and gave moments to 13 of 22 that have no magnetic order. Its competing phases and elements may have used any of our builds. Put on one zero, their energies agreed within 0.13 meV per atom in nine of ten, but about one magnetic run in fifty ended in another state."}, "notes": ["The moments are spins alone, and a site's is that within a sphere whose radius is about 0.4 of its atom's shortest bond.", "Moments that are too large can reverse the polarisation's sign, as they do in iron.", "r²SCAN puts the magnetic metals Cr, Fe and Co too low in energy beside many of their compounds, so one that has been made can seem unstable, most of all where that element is among its competing phases.", "In our tests r²SCAN made most magnetic metals' net moments too large, a few by over half. A weak moment can be several times too large, and even a large one may not be real."], "caution": "Some of these results are doubtful; see the notes after them.", "values": {"magnetic_order": "ferromagnetic", "kind_of_order_is_decided_in_this_method": true, "net_moment_μB_per_formula_unit": 3.76, "magnetisation_T": 0.5, "site_moments_μB": {"Zr": -0.27, "Co": 1.66}, "spin_polarisation_at_fermi_level_percent": -22, "list_of_orders": [{"order": "parallel spins", "energy_meV_per_magnetic_atom": 0}, {"order": "spins opposed in none of the Co–Co pairs at 2.46 Å and all at 4.45 Å", "energy_meV_per_magnetic_atom": 8.0}, {"order": "spins opposed in 1/3 of the Co–Co pairs at 2.46 Å and 1/3 at 4.45 Å", "energy_meV_per_magnetic_atom": 64}, {"order": "spins opposed in 1/3 of the Co–Co pairs at 2.46 Å and 2/3 at 4.45 Å", "energy_meV_per_magnetic_atom": 72}]}, "structure": {"cell": {"a": 4.916, "c": 12.667}, "sites": [["Zr", "6c", 0, 0, 0.3832], ["Co", "9d", 0.5, 0, 0.5], ["Zn", "3a", 0, 0, 0]], "relaxed_in": "r²SCAN", "starting_structure": "a calculated one from the Alexandria database"}, "ground_state": {"method": "r²SCAN", "program": "dft", "energy_above_hull_meV_per_atom": 62}, "notes_on_the_results": {"notes": ["By their coarse meshes of k-points, the list's energies can be several meV off.", "The polarisation is averaged over about 0.1 eV, and is negative since it favours the minority spin.", "The opposed moments on Zr are too small to count in the order's name, and over 0.5 μB they would make it ferrimagnetic.", "This is the lowest state found from 14 collinear starts. The list's distances and energies, per Co, are from rougher runs with fewer k-points, on the structure relaxed from parallel spins. With the full k-points, and relaxed only where that promised a gain, the best other state lies 7.7 meV per Co higher. The list leaves out further states, from +137 up."]}}